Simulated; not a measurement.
{"formula": "Sr2CoO4", "space_group": "Pmmn", "property": "plasma frequency and Fermi velocity", "method": {"name": "r²SCAN+U (U = 2.3 eV on Co)", "program": "The DFT code and BoltzTraP2 26.3.1", "known_error": "In our tests on 28 metals, its plasma frequencies missed the measured ones by 13% in the median and were mostly too high, most of all in the magnets Fe and FeSn, at 1.7 and 2.6 times the measured."}, "notes": ["BoltzTraP2 interpolated the bands from 270 irreducible k-points. The sums over the Fermi surface are at 300 K, without spin–orbit coupling. The plasma frequency is Drude's, unscreened. All electrons are taken to have one mean free path λ, which isn't calculated. Correlations that make electrons heavier are left out.", "These figures depend on the U, and this method can leave a real Mott insulator metallic.", "These are the figures of the magnetic order that is given, and can change much with that order.", "The remaining notes are on the crystal's structure and ground state.", "r²SCAN+U can choose the wrong magnetic order, or give one to a crystal that really has none."], "caution": "Some of these results are doubtful; see the notes after them.", "structure": {"origin_choice": 2, "cell": {"a": 3.905, "b": 12.344, "c": 7.621}, "sites": [["Sr", "4e", 0.25, 0.6088, 0.1206], ["Sr", "4e", 0.25, 0.6082, 0.6289], ["Co", "2a", 0.25, 0.25, 0.1257], ["Co", "2a", 0.25, 0.25, 0.6249], ["O", "2a", 0.25, 0.25, 0.3597], ["O", "2a", 0.25, 0.25, 0.8912], ["O", "2b", 0.25, 0.75, 0.3757], ["O", "2b", 0.25, 0.75, 0.8739], ["O", "4e", 0.25, 0.09, 0.1265], ["O", "4e", 0.25, 0.0974, 0.6242]], "relaxed_in": "r²SCAN+U (U = 2.3 eV on Co)", "starting_structure": "a calculated one from the Materials Project"}, "values": {"plasma_frequency_eV": 1.77, "rms_fermi_velocity_1e5_m_per_s": 5.79, "resistivity_times_mean_free_path_1e-16_ohm_m2": 90.3, "lowest_plasma_frequency_eV": 0.18, "highest_plasma_frequency_eV": 3.05, "resistivity_times_mean_free_path_along_best_axis_1e-16_ohm_m2": 30.6, "resistivity_times_mean_free_path_along_worst_axis_1e-16_ohm_m2": null, "spin_polarisation_of_current_percent": 100}, "ground_state": {"method": "r²SCAN+U", "program": "dft", "energy_above_hull_meV_per_atom": 6, "magnetic_order": "ferromagnetic", "kind_of_order_is_decided_in_this_method": false}, "notes_on_the_results": {"notes": ["The plasma frequency is 3.05 eV along a, 0.35 along b and 0.18 along c, with a root mean square of 1.77.", "The resistivity times λ is 30.6 × 10⁻¹⁶ Ω m² along a, 2300 along b and 9000 along c, with a harmonic mean of 90.3. A product of over 999 isn't given as a value, since it is only rough, and the k-mesh's noise can make it far too low.", "The mean plasma frequency is 1.77 eV for the majority spin and 0.00 eV for the minority spin, which add in squares. In these sums the two spins have 0.05 and 0.00 states per eV and atom. With one relaxation time, the current's spin polarisation is 100%, in favour of the majority spin.", "A plasma frequency under 0.2 eV may be mostly the k-mesh's noise.", "Its free electrons move almost only along one direction. Such a metal often opens a gap by a Peierls distortion, which needs a larger cell or less symmetry than the relaxation allows.", "The remaining notes are on the crystal's structure and ground state.", "Another structure of this formula, one from the Materials Project in space group C2/m, lies 5 meV per atom below the crystal.", "The magnetic order is undecided, since the lowest states are too close to rank with confidence.", "The crystal comes out as a metal with its U, which suits insulators: a U favours moments, and an order of charges or orbitals that would open a gap can be missed."]}, "run_times": {"this_property": ["r²SCAN+U single point with band energies, 5 runs (28 atoms, 264 k-points, spin-polarised): from 98 s (bands at 120 k-points) to 3.7 min (bands at 270 k-points) on 16 vCPUs, summing to 12 min.", "BoltzTraP2, band interpolation and Boltzmann transport, 3 runs (28 atoms, 8 bands): from 3 s (48 irreducible k-points) to 4 s (270 irreducible k-points) on 4 vCPUs (AMD EPYC), summing to 10 s.", "Together these used 3.2 vCPU-hours."]}}